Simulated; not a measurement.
{"material": "amorphous Sc₀.₇Ca₀.₃O₁.₃₅ on Si", "family": "amorphous insulators on silicon, germanium and other cubic channels", "design": {"channel": "Si", "host": "Sc", "guest": "Ca", "share": 0.3, "nitrogen": 0}, "what": "one cell of amorphous Sc₀.₇Ca₀.₃O₁.₃₅", "formula": "Ca14Sc32O62", "method": "Quenched from the melt with the learned potential PET-MAD, which also gave the vibrations, and relaxed with its cell in r²SCAN (our DFT code). The gap with vibrations is from one snapshot, so its difference from the gap at rest is noisy. A gap is at Γ. It passes over one filled level for every 20 anions, and up to as many empty ones that are spread over fewer than ten atoms. Our DFT code is version 0.2.0, and VASP is version 6.6.1, in our patched build r10. PET-MAD gives forces in two ways, as the gradient of its energy and by a quicker direct prediction, which needn't agree with it. This cell was quenched with the gradient, and the glasses in the method's own check against measurements with the direct forces. The optical permittivity is from r²SCAN in VASP.", "check_against_measurements": {"summary": "This method failed its check, against internal photoemission from one group on 12 channels and photoemission from seven groups on silicon. Between channels, a change in the insulator's conduction edge over the channel's valence edge was 0.68 eV off (root mean square), where 0.5 was allowed and predicting no change gives 0.70. A change of insulator was 0.69 eV off for electrons, against 0.64, and 0.87 for holes, against 0.92. Without silica, both were about twice as far off as predicting no change. Against internal photoemission, the conduction edges of insulators other than silica lay 0.5 eV too low on silicon, on average, and 0.5 eV too high on germanium. Barriers for holes were 0.7 eV too high on average, and Al₂O₃'s and HfO₂'s on silicon 0.9 to 2.3 eV too high. Nine of the alloy channels weren't compared, SiGe among them. The channel's gap, which the barrier for electrons subtracts, is unchecked, as are the density, the permittivity and the bonds.", "properties": {}}, "caveats": ["By our own rule, a cell is partly crystallised if its cations' strongest Bragg peak is over half a perfect crystal's. Glassy ones have 0.15 to 0.4 of it, and some lie between.", "The hybrid's gaps of these glasses can miss those of real films by about 2 eV either way. Silica's is 9.9 eV against a measured 8.9 (Afanas'ev and Stesmans, 2000)."], "quench_ps": 14.1, "partly_crystallised": false, "density_g_cm3": 3.39, "optical_permittivity_zz": 3.807, "gap_ev": {"r2scan": 4.177, "hse06": 5.239, "dielectric_dependent_pbe0": 6.097, "dielectric_dependent_pbe0_with_vibrations": 5.954}, "cations": {"Ca": {"anions_around": 5.5, "median_bond_angstrom": 2.344}, "Sc": {"anions_around": 5.656, "median_bond_angstrom": 2.103}}, "largest_force_left_ev_angstrom": 0.025, "structure_from_learned_potential": {"lattice_angstrom": [[11.455, 0.0, 0.0], [0.0, 11.455, 0.0], [0.0, 0.0, 11.455]], "sites_fractional": [["O", 0.2688, 0.7321, 0.9633], ["O", 0.3986, 0.779, 0.1686], ["O", 0.91, 0.9213, 0.2944], ["Sc", 0.1268, 0.9134, 0.8476], ["O", 0.5971, 0.4724, 0.6142], ["O", 0.1434, 0.2189, 0.9838], ["Sc", 0.4271, 0.5212, 0.6357], ["Sc", 0.2393, 0.8572, 0.0819], ["Sc", 0.2274, 0.4974, 0.4509], ["O", 0.5037, 0.8784, 0.8761], ["Sc", 0.3466, 0.2539, 0.6803], ["O", 0.0945, 0.1482, 0.4223], ["O", 0.0619, 0.4177, 0.4652], ["Sc", 0.8708, 0.8527, 0.6475], ["Sc", 0.3897, 0.2778, 0.4158], ["O", 0.4428, 0.3916, 0.752], ["Ca", 0.7416, 0.8493, 0.3864], ["Sc", 0.6334, 0.884, 0.7415], ["O", 0.9205, 0.2519, 0.26], ["O", 0.3672, 0.261, 0.109], ["Ca", 0.5719, 0.8061, 0.0497], ["Ca", 0.1615, 0.7541, 0.6206], ["Sc", 0.7739, 0.6176, 0.2046], ["Sc", 0.0775, 0.3002, 0.3347], ["O", 0.9114, 0.0065, 0.5681], ["O", 0.4207, 0.4886, 0.1729], ["Sc", 0.0404, 0.5557, 0.132], ["O", 0.2724, 0.8569, 0.7515], ["O", 0.0241, 0.5787, 0.9546], ["O", 0.2646, 0.4779, 0.9863], ["Ca", 0.7176, 0.6183, 0.6696], ["O", 0.724, 0.2524, 0.7501], ["O", 0.4657, 0.1961, 0.5507], ["O", 0.0166, 0.8127, 0.7482], ["Sc", 0.0246, 0.8079, 0.3763], ["O", 0.2634, 0.9844, 0.9533], ["Ca", 0.3712, 0.327, 0.9182], ["O", 0.2078, 0.5899, 0.1897], ["O", 0.133, 0.6556, 0.4461], ["Ca", 0.7029, 0.3688, 0.493], ["O", 0.1258, 0.9212, 0.4763], ["O", 0.845, 0.4795, 0.5852], ["O", 0.404, 0.1594, 0.8231], ["Sc", 0.4404, 0.9306, 0.2722], ["Sc", 0.1969, 0.022, 0.3303], ["Ca", 0.9025, 0.0965, 0.3842], ["Ca", 0.5002, 0.7742, 0.5308], ["O", 0.494, 0.6439, 0.9624], ["O", 0.6498, 0.4867, 0.1534], ["O", 0.3149, 0.9962, 0.1747], ["Sc", 0.07, 0.2344, 0.8238], ["O", 0.2678, 0.6016, 0.7294], ["Sc", 0.802, 0.1336, 0.6435], ["Sc", 0.9937, 0.9594, 0.1426], ["O", 0.25, 0.3629, 0.3324], ["O", 0.0849, 0.3808, 0.1683], ["Sc", 0.5341, 0.3451, 0.1354], ["Sc", 0.2604, 0.1226, 0.0674], ["O", 0.5659, 0.3774, 0.959], ["O", 0.9082, 0.7578, 0.5014], ["O", 0.6607, 0.6948, 0.3099], ["O", 0.1101, 0.0997, 0.1847], ["Sc", 0.084, 0.0669, 0.5922], ["Ca", 0.9298, 0.5704, 0.4317], ["O", 0.5007, 0.6775, 0.6985], ["O", 0.3866, 0.6004, 0.4583], ["O", 0.7353, 0.6928, 0.0465], ["O", 0.3752, 0.8783, 0.4219], ["O", 0.7476, 0.175, 0.4783], ["Sc", 0.1696, 0.5063, 0.8426], ["O", 0.7824, 0.4705, 0.3383], ["Ca", 0.278, 0.7222, 0.3283], ["Sc", 0.3834, 0.7274, 0.8222], ["O", 0.1432, 0.8617, 0.2439], ["O", 0.5338, 0.3342, 0.3392], ["Sc", 0.6373, 0.5467, 0.9872], ["O", 0.0555, 0.8645, 0.009], ["O", 0.97, 0.218, 0.6507], ["O", 0.485, 0.9481, 0.6521], ["Sc", 0.617, 0.3793, 0.7776], ["Sc", 0.3938, 0.0363, 0.5322], ["O", 0.6868, 0.8252, 0.5765], ["O", 0.751, 0.0114, 0.7622], ["Sc", 0.9787, 0.3864, 0.6203], ["O", 0.9002, 0.0755, 0.0611], ["Sc", 0.3519, 0.6185, 0.0695], ["O", 0.7719, 0.7718, 0.7816], ["O", 0.322, 0.3889, 0.5494], ["O", 0.2116, 0.3303, 0.7789], ["O", 0.0813, 0.063, 0.7769], ["O", 0.6722, 0.2382, 0.1588], ["Sc", 0.3842, 0.9924, 0.8041], ["Ca", 0.7667, 0.1469, 0.9275], ["Sc", 0.7903, 0.3623, 0.205], ["Ca", 0.5388, 0.5407, 0.3237], ["O", 0.2616, 0.0991, 0.6209], ["Ca", 0.9061, 0.7453, 0.9196], ["O", 0.7392, 0.5041, 0.8463], ["Sc", 0.0001, 0.2214, 0.089], ["O", 0.6049, 0.963, 0.2832], ["O", 0.9198, 0.2776, 0.9358], ["O", 0.8726, 0.4719, 0.0931], ["Sc", 0.8977, 0.4508, 0.9145], ["Ca", 0.6183, 0.1499, 0.3293], ["O", 0.0151, 0.4326, 0.7814], ["Sc", 0.2624, 0.4064, 0.159], ["O", 0.9468, 0.6587, 0.247], ["O", 0.3624, 0.1047, 0.3646]]}, "structure_after_r2scan": {"lattice_angstrom": [[11.329, -0.144, -0.199], [-0.144, 11.504, -0.268], [-0.199, -0.268, 11.255]], "sites_fractional": [["O", 0.2504, 0.7175, 0.9701], ["O", 0.3853, 0.7848, 0.1758], ["O", 0.9046, 0.9178, 0.2943], ["Sc", 0.1304, 0.9175, 0.853], ["O", 0.5905, 0.4682, 0.6135], ["O", 0.1472, 0.228, 0.9795], ["Sc", 0.4196, 0.5294, 0.6341], ["Sc", 0.2337, 0.8607, 0.095], ["Sc", 0.2303, 0.4996, 0.4197], ["O", 0.5142, 0.8839, 0.8951], ["Sc", 0.3278, 0.2604, 0.6477], ["O", 0.0817, 0.1361, 0.4237], ["O", 0.073, 0.4104, 0.4564], ["Sc", 0.8705, 0.8539, 0.6517], ["Sc", 0.4201, 0.2807, 0.4024], ["O", 0.4103, 0.3983, 0.7459], ["Ca", 0.7367, 0.8524, 0.3872], ["Sc", 0.6372, 0.8721, 0.7553], ["O", 0.9056, 0.253, 0.2659], ["O", 0.3714, 0.2585, 0.097], ["Ca", 0.5906, 0.8066, 0.086], ["Ca", 0.1616, 0.7555, 0.6254], ["Sc", 0.7783, 0.6181, 0.201], ["Sc", 0.0832, 0.2806, 0.3291], ["O", 0.9088, 0.0042, 0.5688], ["O", 0.4229, 0.4861, 0.1771], ["Sc", 0.041, 0.5485, 0.1449], ["O", 0.2803, 0.8633, 0.7621], ["O", 0.0124, 0.5932, 0.9711], ["O", 0.2529, 0.4814, 0.991], ["Ca", 0.7305, 0.6006, 0.6728], ["O", 0.6943, 0.2343, 0.7505], ["O", 0.4842, 0.2299, 0.562], ["O", 0.0202, 0.8044, 0.7571], ["Sc", 0.0155, 0.8022, 0.3757], ["O", 0.2729, 0.9864, 0.9685], ["Ca", 0.3447, 0.3218, 0.9062], ["O", 0.2147, 0.5697, 0.2246], ["O", 0.1344, 0.6524, 0.4498], ["Ca", 0.7085, 0.3554, 0.4991], ["O", 0.1235, 0.911, 0.4941], ["O", 0.8658, 0.467, 0.5961], ["O", 0.3762, 0.1619, 0.7916], ["Sc", 0.4452, 0.9466, 0.272], ["Sc", 0.2078, 0.0101, 0.3807], ["Ca", 0.8922, 0.0938, 0.3902], ["Ca", 0.4899, 0.7842, 0.5451], ["O", 0.4876, 0.6497, 0.9762], ["O", 0.653, 0.4884, 0.1406], ["O", 0.2986, 0.0078, 0.2024], ["Sc", 0.0556, 0.2285, 0.8229], ["O", 0.2701, 0.6138, 0.7374], ["Sc", 0.7845, 0.1217, 0.645], ["Sc", 0.9917, 0.9731, 0.1511], ["O", 0.261, 0.3292, 0.3182], ["O", 0.0821, 0.3761, 0.1723], ["Sc", 0.5334, 0.3476, 0.118], ["Sc", 0.2512, 0.1249, 0.0822], ["O", 0.5432, 0.3847, 0.9443], ["O", 0.901, 0.7525, 0.5018], ["O", 0.6548, 0.7048, 0.2825], ["O", 0.0999, 0.1202, 0.1844], ["Sc", 0.0813, 0.0842, 0.5991], ["Ca", 0.9375, 0.5616, 0.4427], ["O", 0.5067, 0.688, 0.7118], ["O", 0.3923, 0.6149, 0.4602], ["O", 0.7443, 0.6879, 0.0412], ["O", 0.381, 0.9005, 0.4256], ["O", 0.7283, 0.1537, 0.4728], ["Sc", 0.1619, 0.5668, 0.8727], ["O", 0.7729, 0.4841, 0.3438], ["Ca", 0.2785, 0.7342, 0.3422], ["Sc", 0.3907, 0.7324, 0.8374], ["O", 0.1399, 0.8605, 0.2552], ["O", 0.564, 0.3356, 0.3239], ["Sc", 0.6315, 0.5488, 0.9761], ["O", 0.0593, 0.8788, 0.0161], ["O", 0.9376, 0.2197, 0.6552], ["O", 0.4953, 0.9585, 0.6672], ["Sc", 0.5914, 0.3643, 0.7652], ["Sc", 0.4475, 0.0595, 0.5337], ["O", 0.6817, 0.8323, 0.5755], ["O", 0.7604, 0.0003, 0.7707], ["Sc", 0.0094, 0.3748, 0.625], ["O", 0.8907, 0.0753, 0.062], ["Sc", 0.3536, 0.6191, 0.0851], ["O", 0.776, 0.7637, 0.7798], ["O", 0.3299, 0.4014, 0.5257], ["O", 0.1545, 0.2617, 0.6792], ["O", 0.0802, 0.0579, 0.7768], ["O", 0.6751, 0.2413, 0.118], ["Sc", 0.3953, 0.9953, 0.8164], ["Ca", 0.7497, 0.1476, 0.9326], ["Sc", 0.783, 0.3667, 0.2071], ["Ca", 0.5554, 0.5417, 0.3292], ["O", 0.2785, 0.1001, 0.5398], ["Ca", 0.9047, 0.7541, 0.9296], ["O", 0.7354, 0.4903, 0.8426], ["Sc", 0.9905, 0.227, 0.0861], ["O", 0.6139, 0.9505, 0.2384], ["O", 0.9117, 0.274, 0.928], ["O", 0.8782, 0.4616, 0.0975], ["Sc", 0.8982, 0.4479, 0.9114], ["Ca", 0.638, 0.1422, 0.2849], ["O", 0.0424, 0.4307, 0.8007], ["Sc", 0.262, 0.3971, 0.1556], ["O", 0.9526, 0.6548, 0.2558], ["O", 0.4576, 0.1103, 0.3566]]}, "run_times": ["r²SCAN and HSE06 on the channel's crystal in our DFT code (8 atoms): 26 s on 16 vCPUs (Intel Xeon).", "melt and quench of the insulator on the channel with PET-MAD, 10 runs (224 atoms): 465 to 1,278 s each on 16 vCPUs (AMD EPYC, Intel Xeon).", "r²SCAN relaxation of the stack in our DFT code, 10 runs (224 atoms): 118 to 238 s each on 16 vCPUs (AMD EPYC, Intel Xeon).", "melt, quench and vibrations of the glass with PET-MAD, on its energy's gradient, 6 runs (108 atoms): 5,181 to 5,277 s each on 4 vCPUs (AMD EPYC).", "r²SCAN relaxation of the glass in our DFT code, 6 runs (108 atoms): 144 to 1,000 s each on 16 vCPUs (AMD EPYC, Intel Xeon).", "levels of the glass in our DFT code, once with HSE06 and twice with dielectric-dependent PBE0, 6 runs (108 atoms): 288 to 733 s each on 16 vCPUs (AMD EPYC, Intel Xeon)."]}